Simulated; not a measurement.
{"formula": "RhAl7", "space_group": "Fm-3m", "property": "electric field gradients and quadrupole couplings", "method": {"name": "r²SCAN", "program": "dft", "known_error": "In our tests on 74 crystals, 83 quadrupole couplings of various elements lay typically 10% from the measured ones, and within 25% four times in five, though small ones can be far off."}, "notes": ["The gradients are for atoms at rest. Vzz is the tensor's principal value of largest size. A coupling is the size of eQVzz/h, for the isotope's tabulated quadrupole moment Q (Stone, IAEA, INDC(NDS)-0833, 2021). A site's number counts its element's sites in the structure's order."], "structure": {"cell": {"a": 7.841}, "sites": [["Rh", "4a", 0, 0, 0], ["Al", "4b", 0.5, 0.5, 0.5], ["Al", "24d", 0, 0.25, 0.25]], "relaxed_in": "r²SCAN", "starting_structure": "a calculated one from the Alexandria database"}, "values": {"sites": {"Rh": {"Vzz_1e21_V_per_m2": 0.0}, "Al1": {"Vzz_1e21_V_per_m2": 0.0}, "Al2": {"Vzz_1e21_V_per_m2": 0.44, "asymmetry": 0.51, "Vzz_axis": "along ⟨100⟩", "isotope": "27Al", "quadrupole_coupling_size_MHz": 1.56, "highest_NQR_line_MHz": 0.447}}}, "ground_state": {"method": "r²SCAN", "program": "dft", "energy_above_hull_meV_per_atom": 104, "magnetic_order": "none"}, "notes_on_the_results": {"notes": ["By Löwdin's projections, Al2's p orbital along the axis of Vzz holds 0.68 electrons, and the two across it 0.73 each on average. These counts move charge from anions to cations, so they compare only between sites with like neighbours, and to about 0.03 electron. In our tests an imbalance of under 0.2 electron followed the gradient poorly."]}, "run_times": {"this_property": ["r²SCAN single point with electric field gradients, 2 runs (8 atoms): 6 s (12×12×12 k-mesh) and 8 s (15×15×15 k-mesh) on 4 vCPUs (Intel Xeon).", "r²SCAN single point (8 atoms, 9×9×9 k-mesh): 6 s on 4 vCPUs (Intel Xeon).", "Together these used 80 vCPU-seconds."]}}